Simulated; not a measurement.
{"formula": "Tm8CoIn3", "space_group": "P6_3mc", "property": "Bader charges", "method": {"name": "r²SCAN, with Bader's analysis of the density", "program": "our DFT code", "known_error": "In our tests on ten compounds of lanthanides with 4f in the core, our DFT code's charge on the lanthanide was 0.03 to 0.08 e higher than VASP's, and no other element's differed by more."}, "notes": ["Sites are numbered by element in the order of the structure's list, and are given only where an element's atoms differ by 0.05 e or more.", "A Bader charge is not an oxidation state: in a salt it's usually smaller, and in an alloy it also counts how the atoms share the space.", "Our own script averages the atoms' charges, and gives any maximum of the density on a bond between two like atoms of a non-metal or metalloid to those atoms.", "Electrons between the atoms, as in an electride, count as an atom's unless the density has a maximum there.", "The remaining notes are on the crystal's structure and ground state.", "Tm is calculated as trivalent, with its 4f electrons held in the core, so their moment and levels are left out. Its PAW file is pslibrary's, regenerated with an added f projector that was set by agreement with VASP."], "caution": "The crystal's structure or ground state is in some doubt; see the notes after the results.", "structure": {"cell": {"a": 10.145, "c": 6.904}, "sites": [["Tm", "2a", 0, 0, 0], ["Tm", "2b", "1/3", "2/3", 0.0973], ["Tm", "6c", 0.1786, 0.8214, 0.7801], ["Tm", "6c", 0.4646, 0.5354, 0.4885], ["Co", "2b", "1/3", "2/3", 0.7123], ["In", "6c", 0.163, 0.837, 0.2397]], "relaxed_in": "r²SCAN", "starting_structure": "a calculated one from the Materials Project"}, "values": {"mean_charges_e": {"Tm": 1.17, "Co": -2.78, "In": -2.2}, "charges_of_unlike_sites_e": {"Tm1": 1.27, "Tm2": 1.17, "Tm3": 1.14, "Tm4": 1.17}, "mean_basin_volumes_Å3": {"Tm": 19.8, "Co": 31.0, "In": 39.4}}, "ground_state": {"method": "r²SCAN", "program": "our DFT code", "energy_above_hull_meV_per_atom": 0, "magnetic_order_without_4f_moments": "antiferromagnetic", "kind_of_order_is_decided_in_this_method": false}, "notes_on_the_results": {"notes": ["The remaining notes are on the crystal's structure and ground state.", "The magnetic order is undecided, since the lowest states are too close to rank with confidence. DFT often gives a metal weak moments, outside its 4f shells, that the real one lacks, so this one's may not be real."]}, "run_times": {"this_property": ["Our DFT code, r²SCAN single point with Bader charges (48 atoms, 100 k-points, spin-polarised): 12 min on 16 vCPUs (AMD EPYC)."]}}